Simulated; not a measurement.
{"material": "amorphous Si₀.₆Tb₀.₄O₁.₈ on monolayer WS₂", "family": "amorphous insulators on monolayer channels", "design": {"channel": "WS2", "host": "Si", "guest": "Tb", "share": 0.4, "nitrogen": 0}, "what": "one cell of amorphous Si₀.₆Tb₀.₄O₁.₈", "formula": "Tb16O72Si24", "method": "Quenched from the melt with the learned potential PET-MAD, which also gave the vibrations, and relaxed with its cell in r²SCAN (our DFT code). The gap with vibrations is from one snapshot, so its difference from the gap at rest is noisy. A gap is at Γ. It passes over one filled level for every 20 anions, and up to as many empty ones that are spread over fewer than ten atoms. The optical permittivity is from r²SCAN in VASP.", "check_against_measurements": {"summary": "This method failed its check, against 20 barriers for holes by photoemission on MoS₂ and WS₂ of one or more layers. A change of insulator was 1.31 eV off (root mean square), where 0.5 was allowed and predicting no change gives 1.28. The values were 1.0 eV off, and the worst, one each of TiO₂ and ZnO, 2.5 eV. Three changes of channel on silica were 0.95 eV off, against 0.57. Six conduction edges by internal photoemission were from 0.4 eV too low to 1.4 eV too high. These figures are from before hydrogen was tethered to the anions in the melt. The channel's gap, which the barrier for electrons subtracts, is unchecked, as are the density, the permittivity and the bonds.", "properties": {}}, "known_limit": "Where our DFT code holds a lanthanide's 4f shell in the core, it uses pslibrary's PAW files with an added f projector. That projector was set by agreement with VASP, so a repeat in VASP isn't wholly independent.", "caveats": ["The learned potential treated Tb as Y. DFT has Tb with its 4f shell in the core, so the edges leave out any 4f levels.", "By our own rule, a cell is partly crystallised if its cations' strongest Bragg peak is over half a perfect crystal's. Glassy ones have 0.15 to 0.4 of it, and some lie between.", "The hybrid's gaps of these glasses can miss those of real films by about 2 eV either way. Silica's is 9.9 eV against a measured 8.9 (Afanas'ev and Stesmans, 2000)."], "quench_ps": 13.8, "partly_crystallised": false, "density_g_cm3": 4.42, "optical_permittivity_zz": 2.762, "gap_ev": {"r2scan": 4.849, "hse06": 5.939, "dielectric_dependent_pbe0": 7.761, "dielectric_dependent_pbe0_with_vibrations": 7.259}, "cations": {"Si": {"anions_around": 4.0, "median_bond_angstrom": 1.629}, "Tb": {"anions_around": 6.625, "median_bond_angstrom": 2.344}}, "largest_force_left_ev_angstrom": 0.059, "structure_from_learned_potential": {"lattice_angstrom": [[11.806, 0.0, 0.0], [0.0, 11.806, 0.0], [0.0, 0.0, 11.806]], "sites_fractional": [["O", 0.0583, 0.166, 0.7842], ["O", 0.127, 0.4838, 0.5249], ["O", 0.9234, 0.9459, 0.5818], ["O", 0.4116, 0.5196, 0.0778], ["Si", 0.0596, 0.2941, 0.7258], ["Si", 0.5763, 0.071, 0.1252], ["Si", 0.7877, 0.9835, 0.2304], ["Si", 0.6969, 0.5618, 0.2666], ["O", 0.2267, 0.5158, 0.2241], ["O", 0.007, 0.7585, 0.6627], ["O", 0.2436, 0.0424, 0.3358], ["Tb", 0.2357, 0.8686, 0.4396], ["O", 0.4565, 0.0523, 0.1988], ["O", 0.0505, 0.8501, 0.0304], ["O", 0.6614, 0.5862, 0.1315], ["Tb", 0.3096, 0.0255, 0.686], ["Si", 0.3601, 0.7593, 0.2339], ["O", 0.0319, 0.6146, 0.265], ["O", 0.0526, 0.817, 0.4443], ["Si", 0.1176, 0.1125, 0.8959], ["O", 0.6254, 0.4591, 0.3209], ["Si", 0.1014, 0.7327, 0.9767], ["O", 0.1835, 0.2143, 0.9592], ["Si", 0.5351, 0.4244, 0.6594], ["O", 0.0226, 0.6602, 0.8999], ["O", 0.5743, 0.301, 0.6086], ["Si", 0.3264, 0.4502, 0.1529], ["O", 0.614, 0.4416, 0.7745], ["O", 0.3734, 0.3618, 0.2457], ["O", 0.8557, 0.5809, 0.7344], ["O", 0.8739, 0.9378, 0.9177], ["O", 0.4034, 0.625, 0.8812], ["O", 0.155, 0.9267, 0.6003], ["Si", 0.8869, 0.6868, 0.65], ["O", 0.4561, 0.6721, 0.2647], ["O", 0.9309, 0.3417, 0.7386], ["O", 0.1068, 0.2583, 0.1704], ["O", 0.242, 0.3154, 0.428], ["O", 0.1493, 0.6601, 0.0824], ["Si", 0.3359, 0.0045, 0.2392], ["Tb", 0.9682, 0.4932, 0.8622], ["Tb", 0.6642, 0.2622, 0.3134], ["O", 0.5392, 0.7379, 0.6091], ["Tb", 0.0887, 0.0879, 0.2207], ["O", 0.4952, 0.8432, 0.9516], ["O", 0.2203, 0.769, 0.9051], ["O", 0.8495, 0.5118, 0.0182], ["O", 0.4103, 0.1471, 0.5971], ["Tb", 0.6594, 0.6426, 0.7352], ["O", 0.6717, 0.9704, 0.1553], ["Tb", 0.3291, 0.4385, 0.8696], ["Si", 0.7151, 0.533, 0.0118], ["Tb", 0.9538, 0.4462, 0.1829], ["O", 0.2322, 0.5926, 0.7599], ["O", 0.0389, 0.3934, 0.015], ["O", 0.8557, 0.3083, 0.2593], ["O", 0.0367, 0.068, 0.0018], ["Tb", 0.8868, 0.7134, 0.3595], ["Si", 0.1214, 0.3559, 0.4839], ["O", 0.6627, 0.6264, 0.924], ["Tb", 0.8095, 0.0557, 0.4761], ["Si", 0.5394, 0.9583, 0.8878], ["O", 0.64, 0.9363, 0.8045], ["Si", 0.0323, 0.8647, 0.5742], ["O", 0.3495, 0.7867, 0.7303], ["O", 0.6127, 0.1961, 0.1568], ["O", 0.7699, 0.1005, 0.2971], ["Tb", 0.2776, 0.5439, 0.586], ["O", 0.4208, 0.9998, 0.8282], ["O", 0.2304, 0.7294, 0.2833], ["O", 0.3889, 0.4822, 0.4412], ["Tb", 0.5285, 0.616, 0.434], ["Si", 0.5123, 0.1991, 0.5273], ["O", 0.6519, 0.4131, 0.9927], ["O", 0.3863, 0.9135, 0.5583], ["Si", 0.9573, 0.9532, 0.018], ["O", 0.8724, 0.6499, 0.5208], ["O", 0.5909, 0.5254, 0.5872], ["O", 0.0219, 0.3502, 0.388], ["Si", 0.6018, 0.3441, 0.8844], ["Si", 0.365, 0.3604, 0.3833], ["Tb", 0.7651, 0.2697, 0.6785], ["Si", 0.1553, 0.6325, 0.2161], ["Si", 0.4147, 0.7893, 0.6062], ["Si", 0.1406, 0.3091, 0.0488], ["O", 0.4675, 0.3283, 0.8926], ["O", 0.981, 0.1327, 0.3637], ["O", 0.7823, 0.7724, 0.6862], ["O", 0.8184, 0.8917, 0.3275], ["Si", 0.3017, 0.692, 0.8189], ["O", 0.3742, 0.8814, 0.2987], ["O", 0.9071, 0.983, 0.1465], ["Tb", 0.8084, 0.9465, 0.7495], ["O", 0.685, 0.2479, 0.8405], ["O", 0.618, 0.1354, 0.4692], ["O", 0.3422, 0.7083, 0.5161], ["O", 0.7803, 0.0992, 0.6539], ["Si", 0.92, 0.2572, 0.3708], ["O", 0.4667, 0.2722, 0.4153], ["O", 0.201, 0.0149, 0.8549], ["O", 0.827, 0.2515, 0.4728], ["O", 0.1411, 0.3829, 0.7918], ["Tb", 0.5035, 0.6745, 0.0387], ["O", 0.3546, 0.7801, 0.1013], ["O", 0.4017, 0.4388, 0.6859], ["Tb", 0.3193, 0.9223, 0.9745], ["O", 0.0945, 0.2725, 0.5925], ["O", 0.5484, 0.0507, 0.9926], ["O", 0.6817, 0.6736, 0.3454], ["O", 0.832, 0.5505, 0.2636], ["O", 0.2571, 0.384, 0.0507], ["O", 0.2516, 0.0029, 0.1298]]}, "structure_after_r2scan": {"lattice_angstrom": [[11.629, 0.262, 0.132], [0.262, 12.001, 0.139], [0.132, 0.139, 11.769]], "sites_fractional": [["O", 0.0727, 0.179, 0.776], ["O", 0.1231, 0.4882, 0.5115], ["O", 0.906, 0.9296, 0.574], ["O", 0.3941, 0.5233, 0.059], ["Si", 0.0694, 0.3058, 0.717], ["Si", 0.5599, 0.0716, 0.1328], ["Si", 0.7834, 0.9866, 0.2269], ["Si", 0.6977, 0.5579, 0.267], ["O", 0.2189, 0.5057, 0.2174], ["O", 0.9976, 0.7499, 0.6648], ["O", 0.2284, 0.0296, 0.3411], ["Tb", 0.2263, 0.8561, 0.4372], ["O", 0.4529, 0.0555, 0.2279], ["O", 0.0652, 0.8625, 0.0335], ["O", 0.6631, 0.5766, 0.1307], ["Tb", 0.3032, 0.0192, 0.6796], ["Si", 0.3582, 0.7539, 0.2291], ["O", 0.0284, 0.616, 0.2658], ["O", 0.0454, 0.8029, 0.4439], ["Si", 0.1187, 0.1194, 0.8917], ["O", 0.6253, 0.4599, 0.3257], ["Si", 0.1056, 0.741, 0.9789], ["O", 0.1882, 0.2132, 0.9551], ["Si", 0.5384, 0.4176, 0.6641], ["O", 0.0203, 0.677, 0.9065], ["O", 0.5747, 0.2938, 0.6159], ["Si", 0.3305, 0.4466, 0.1505], ["O", 0.6214, 0.4318, 0.7759], ["O", 0.3995, 0.381, 0.2501], ["O", 0.8526, 0.5817, 0.7394], ["O", 0.8832, 0.935, 0.9169], ["O", 0.4242, 0.6293, 0.865], ["O", 0.1405, 0.9149, 0.5978], ["Si", 0.8727, 0.6908, 0.6572], ["O", 0.4547, 0.6616, 0.2562], ["O", 0.9395, 0.3552, 0.7396], ["O", 0.0986, 0.2566, 0.1654], ["O", 0.2429, 0.321, 0.4115], ["O", 0.1518, 0.6631, 0.0832], ["Si", 0.3309, 0.0007, 0.2475], ["Tb", 0.9838, 0.5078, 0.8599], ["Tb", 0.6573, 0.2631, 0.3053], ["O", 0.5363, 0.7314, 0.6018], ["Tb", 0.0793, 0.0867, 0.218], ["O", 0.507, 0.8386, 0.9397], ["O", 0.2283, 0.7707, 0.9085], ["O", 0.8602, 0.5053, 0.0179], ["O", 0.4092, 0.1442, 0.6], ["Tb", 0.6491, 0.6343, 0.7365], ["O", 0.6675, 0.9768, 0.1521], ["Tb", 0.3377, 0.4406, 0.8801], ["Si", 0.7228, 0.524, 0.0123], ["Tb", 0.9652, 0.4444, 0.183], ["O", 0.2333, 0.5977, 0.7751], ["O", 0.07, 0.4091, 0.01], ["O", 0.8531, 0.3104, 0.253], ["O", 0.031, 0.0786, 0.9959], ["Tb", 0.8767, 0.7116, 0.36], ["Si", 0.1203, 0.363, 0.4717], ["O", 0.6672, 0.6156, 0.9234], ["Tb", 0.81, 0.0626, 0.4756], ["Si", 0.5348, 0.964, 0.8922], ["O", 0.6468, 0.9825, 0.822], ["Si", 0.0215, 0.8524, 0.5718], ["O", 0.3447, 0.7909, 0.7265], ["O", 0.5973, 0.1952, 0.1509], ["O", 0.7671, 0.1026, 0.2911], ["Tb", 0.2654, 0.5375, 0.5994], ["O", 0.4171, 0.9969, 0.8228], ["O", 0.2295, 0.7198, 0.2814], ["O", 0.3848, 0.4805, 0.4529], ["Tb", 0.5243, 0.6098, 0.4361], ["Si", 0.5147, 0.1975, 0.5346], ["O", 0.6641, 0.4062, 0.9963], ["O", 0.3791, 0.9066, 0.5477], ["Si", 0.9625, 0.9607, 0.0156], ["O", 0.848, 0.6611, 0.5288], ["O", 0.592, 0.5164, 0.5887], ["O", 0.0175, 0.3545, 0.3798], ["Si", 0.6145, 0.338, 0.891], ["Si", 0.3708, 0.367, 0.3857], ["Tb", 0.7779, 0.2754, 0.6809], ["Si", 0.1536, 0.6289, 0.2158], ["Si", 0.4088, 0.7844, 0.6008], ["Si", 0.1537, 0.3057, 0.0493], ["O", 0.4787, 0.3258, 0.9029], ["O", 0.9775, 0.1392, 0.3667], ["O", 0.7674, 0.7742, 0.7057], ["O", 0.8142, 0.8909, 0.3207], ["Si", 0.309, 0.6952, 0.8193], ["O", 0.3693, 0.8719, 0.2942], ["O", 0.9069, 0.9888, 0.1435], ["Tb", 0.8102, 0.9485, 0.7523], ["O", 0.702, 0.2429, 0.8477], ["O", 0.6218, 0.1312, 0.4756], ["O", 0.335, 0.7009, 0.5215], ["O", 0.804, 0.1076, 0.6561], ["Si", 0.9152, 0.2642, 0.3685], ["O", 0.4711, 0.2744, 0.4217], ["O", 0.1948, 0.0133, 0.8524], ["O", 0.8183, 0.2607, 0.4692], ["O", 0.1558, 0.3925, 0.7704], ["Tb", 0.5066, 0.6719, 0.0333], ["O", 0.3556, 0.7821, 0.097], ["O", 0.4037, 0.4369, 0.6951], ["Tb", 0.3173, 0.9267, 0.976], ["O", 0.097, 0.2805, 0.582], ["O", 0.506, 0.0377, 0.0111], ["O", 0.6758, 0.6705, 0.3394], ["O", 0.8346, 0.5451, 0.2667], ["O", 0.2805, 0.3549, 0.065], ["O", 0.2546, 0.0105, 0.133]]}, "run_times": ["r²SCAN and HSE06 on the channel in our DFT code, 2 runs (3 to 12 atoms): 22 to 28 s each on 16 vCPUs (AMD EPYC, Intel Xeon).", "melt, quench and vibrations of the glass with PET-MAD, 6 runs (112 atoms): 1,760 to 2,272 s each on 4 vCPUs (AMD EPYC, Intel Xeon).", "r²SCAN relaxation of the glass in our DFT code, 6 runs (112 atoms): 105 to 449 s each on 16 vCPUs (AMD EPYC, Intel Xeon).", "levels of the glass in our DFT code, once with HSE06 and twice with dielectric-dependent PBE0, 6 runs (112 atoms): 232 to 529 s each on 16 vCPUs (AMD EPYC, Intel Xeon).", "melt and quench of the film with PET-MAD, 16 runs (124 atoms): 1,040 to 4,933 s each on 4 vCPUs (AMD EPYC, Intel Xeon).", "relaxation of the sheet on the film with PET-MAD and D3, 16 runs (160 atoms): 317 to 821 s each on 4 vCPUs (AMD EPYC, Intel Xeon).", "r²SCAN+rVV10 relaxation of the stack in our DFT code, 16 runs (160 atoms): 62 to 259 s each on 16 vCPUs (AMD EPYC, Intel Xeon)."]}